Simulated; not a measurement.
{"material": "amorphous Al₅₉Y₂₈Hf₁₃ oxide", "family": "amorphous high-κ oxides", "design": {"base": "Al", "second": "Hf", "second_percent": 13, "third": "Y", "third_percent": 28, "fourth": null, "fourth_percent": 0, "nitrogen": 0}, "nominal_atomic_percent": {"Al": 23.0, "Hf": 5.07, "O": 61.01, "Y": 10.92}, "method": "One cell of this glass, which learned potentials quenched from the melt and DFT then relaxed. One cell's values scatter about the glass's. Springs kept the hot anions from pairing. So fast a quench leaves more disorder than a real glass has, and the composition may really crystallise or unmix. VASP then calculated the cells in r²SCAN+rVV10 at one k-point, without spin. A cell counts as relaxed if no force is over 0.15 eV/Å. A learned potential proposes how the ions follow a strain or a field, and directions in which it slides are pinned. That can leave one cell's modulus a fifth too high. The moduli are Voigt's averages, an upper bound. Neighbours are counted within 1.32 times the cation's usual distance to its three nearest anions, and their means are over the cations. The mean bond length averages each kind of bond's median. The formation energy is from the elements' crystals and molecules, whose runs had their own cutoff and k-meshes, with no correction. The electrons' responses are plain r²SCAN's. The spectrum is of independent electrons on a finer mesh, with the empty bands raised by HSE06's shift. Tauc's line is fitted where α is 30,000 to 200,000 per cm, and no gap is given where it ends well below the cells' lowest transitions. The index is at 633 nm, from ε∞ in a finite field, with that spectrum's dispersion.", "check_against_measurements": {"summary": "Against measurements on dense films and bulk glasses of oxides and oxynitrides, this method's mean error, and its root-mean-square error in a change, were: density 1% low and 5% (45 cases); Young's modulus 18% low and 21% (29 cases); index 1% high and 3% (34 cases); dielectric constant κ 3% low and 37% (76 cases); Tauc gap 13% low and 23% (31 cases, and 1 with no value). Over amorphous materials of all sorts, they were 1% high and 2% for 50 bond lengths, and 1% high and 13% for 53 coordination numbers. No formation energy or thermal conductivity was compared.", "properties": {"density": {"bar": "met", "least_change_taken_as_resolved": "12%"}, "Young's modulus": {"bar": "missed, with an error in a change of 21% (23% among films), against a bar of 11% and 64% for predicting no change", "least_change_taken_as_resolved": "26%"}, "refractive index": {"bar": "missed, with an error in a change of 4.1% among films, against a bar of 3.5% and 19% for predicting no change", "least_change_taken_as_resolved": "7%"}, "dielectric constant κ": {"bar": "missed, with an error in a change of 37% (45% among films), against a bar of 15% and 90% for predicting no change", "least_change_taken_as_resolved": "57%"}, "Tauc gap": {"bar": "missed, with an error in a change of 23%, against a bar of 9% and 39% for predicting no change", "least_change_taken_as_resolved": "26%"}, "mean bond length": {"bar": "missed, with an error in a change of 2.7% among films, against a bar of 2% and 22% for predicting no change", "least_change_taken_as_resolved": "4%"}, "mean coordination number": {"bar": "missed, with an error in a change of 13% (15% among films), against a bar of 10% and 69% for predicting no change", "least_change_taken_as_resolved": "17%"}}}, "atoms_in_the_cell": {"Al": 23, "Hf": 5, "O": 61, "Y": 11}, "density_g_per_cm3": 4.987, "youngs_modulus_gpa": 135.815, "mean_coordination": 5.513, "mean_bond_length_angstrom": 2.027, "formation_energy_ev_per_atom": -3.508, "static_dielectric_constant": 14.402, "refractive_index": 1.856, "tauc_gap_ev": 6.061, "bulk_modulus_gpa": 104.995, "shear_modulus_gpa": 52.871, "electronic_dielectric_constant": 3.372, "hse06_gap_between_levels_at_gamma_ev": 5.477, "failures": [], "structure_from_the_learned_potential": {"cubic_cell_side_angstrom": 10.512, "positions_angstrom": {"Al": [[7.034, 4.005, 6.383], [2.864, 4.986, 5.706], [6.18, 9.037, 6.422], [5.122, 4.277, 4.489], [5.941, 10.152, 1.685], [5.444, 4.29, 9.251], [3.085, 9.458, 8.59], [7.187, 0.984, 6.538], [8.437, 7.904, 2.886], [9.502, 1.965, 5.722], [3.551, 8.696, 1.223], [10.266, 4.916, 5.953], [7.959, 6.412, 5.479], [5.662, 7.558, 3.693], [8.125, 1.143, 3.242], [0.6, 6.963, 4.214], [2.199, 4.149, 8.348], [3.361, 5.708, 0.248], [7.305, 2.048, 9.859], [5.072, 1.902, 2.802], [0.796, 9.312, 10.09], [2.185, 4.476, 2.614], [8.601, 9.876, 0.606]], "Hf": [[1.975, 2.239, 4.658], [1.329, 6.801, 7.825], [6.007, 10.1, 9.171], [0.144, 1.236, 8.889], [0.645, 9.781, 2.81]], "O": [[7.471, 8.857, 9.87], [1.031, 0.884, 0.351], [6.437, 0.764, 3.022], [4.693, 1.129, 1.264], [5.623, 3.536, 2.972], [3.249, 6.998, 1.364], [1.686, 8.567, 4.434], [0.409, 4.86, 7.713], [6.413, 1.507, 8.4], [9.534, 6.015, 4.65], [6.93, 4.991, 4.824], [8.567, 6.537, 1.795], [5.155, 9.136, 0.337], [8.322, 0.865, 4.971], [4.464, 5.708, 5.306], [7.52, 9.015, 1.847], [8.213, 6.386, 9.531], [0.042, 3.279, 5.287], [5.618, 0.25, 6.014], [2.545, 9.769, 2.277], [3.952, 3.362, 8.955], [6.189, 4.766, 7.751], [5.119, 8.756, 7.98], [7.379, 7.646, 4.24], [8.533, 2.794, 2.799], [2.669, 8.237, 7.35], [1.972, 5.597, 9.642], [4.956, 8.944, 2.758], [0.305, 7.657, 9.354], [9.971, 8.313, 3.585], [9.308, 0.382, 2.086], [0.612, 0.7, 4.3], [7.505, 9.913, 7.374], [3.707, 1.51, 3.834], [1.336, 2.906, 2.726], [5.545, 3.093, 5.785], [7.143, 0.595, 0.336], [10.235, 0.989, 6.954], [1.339, 5.906, 5.548], [3.1, 4.121, 4.105], [10.387, 7.843, 6.779], [7.113, 7.419, 6.746], [3.027, 5.526, 7.442], [2.571, 3.303, 6.441], [10.479, 8.779, 1.109], [5.04, 8.23, 5.273], [9.917, 4.444, 0.451], [1.113, 5.906, 2.778], [9.037, 2.26, 9.649], [8.075, 2.58, 6.702], [1.464, 2.71, 9.057], [5.924, 6.325, 2.457], [3.1, 4.17, 1.127], [8.573, 5.1, 6.713], [4.007, 0.443, 8.912], [6.773, 3.661, 10.233], [9.637, 10.075, 9.637], [2.669, 0.609, 6.0], [4.924, 5.875, 9.862], [2.584, 8.945, 10.218], [1.383, 10.151, 8.452]], "Y": [[10.203, 2.513, 1.385], [0.914, 9.738, 6.231], [7.543, 4.722, 2.675], [4.921, 6.639, 7.253], [3.044, 1.958, 0.107], [0.131, 6.428, 0.789], [8.916, 4.506, 8.96], [8.756, 8.136, 8.278], [6.631, 7.124, 0.438], [3.662, 9.809, 4.383], [4.229, 1.838, 7.085]]}}, "structure_relaxed_by_dft": {"cubic_cell_side_angstrom": 10.49, "positions_angstrom": {"Al": [[7.034, 3.989, 6.364], [2.867, 4.983, 5.694], [6.162, 9.01, 6.411], [5.137, 4.272, 4.468], [5.933, 10.124, 1.679], [5.433, 4.272, 9.245], [3.084, 9.434, 8.578], [7.173, 0.982, 6.511], [8.412, 7.896, 2.885], [9.5, 1.939, 5.668], [3.549, 8.687, 1.232], [10.252, 4.915, 5.937], [7.948, 6.398, 5.462], [5.629, 7.523, 3.686], [8.103, 1.122, 3.236], [0.6, 6.954, 4.201], [2.196, 4.136, 8.334], [3.354, 5.707, 0.252], [7.288, 2.054, 9.859], [5.061, 1.901, 2.787], [0.798, 9.321, 10.079], [2.181, 4.467, 2.607], [8.596, 9.84, 0.605]], "Hf": [[1.967, 2.24, 4.655], [1.336, 6.789, 7.815], [6.003, 10.091, 9.151], [0.139, 1.232, 8.857], [0.639, 9.77, 2.804]], "O": [[7.464, 8.834, 9.858], [1.02, 0.837, 0.345], [6.415, 0.759, 3.019], [4.691, 1.117, 1.251], [5.615, 3.532, 2.948], [3.245, 6.987, 1.378], [1.683, 8.55, 4.409], [0.413, 4.852, 7.695], [6.401, 1.528, 8.393], [9.521, 6.01, 4.636], [6.934, 4.967, 4.805], [8.547, 6.537, 1.789], [5.145, 9.115, 0.331], [8.298, 0.825, 4.959], [4.469, 5.696, 5.289], [7.499, 9.008, 1.852], [8.191, 6.367, 9.516], [0.055, 3.276, 5.272], [5.595, 0.243, 6.009], [2.541, 9.767, 2.271], [3.937, 3.354, 8.944], [6.195, 4.73, 7.747], [5.116, 8.723, 7.978], [7.349, 7.622, 4.229], [8.527, 2.776, 2.82], [2.67, 8.223, 7.328], [1.965, 5.592, 9.627], [4.94, 8.913, 2.745], [0.306, 7.658, 9.335], [9.943, 8.31, 3.589], [9.286, 0.382, 2.078], [0.572, 0.717, 4.293], [7.479, 9.898, 7.37], [3.7, 1.518, 3.821], [1.346, 2.886, 2.702], [5.543, 3.081, 5.765], [7.134, 0.59, 0.337], [10.217, 0.986, 6.928], [1.345, 5.905, 5.536], [3.08, 4.113, 4.103], [10.365, 7.814, 6.754], [7.099, 7.398, 6.731], [3.025, 5.516, 7.43], [2.563, 3.305, 6.44], [10.422, 8.774, 1.106], [5.021, 8.213, 5.264], [9.863, 4.434, 0.481], [1.106, 5.892, 2.767], [9.015, 2.262, 9.622], [8.074, 2.567, 6.658], [1.442, 2.719, 9.075], [5.911, 6.301, 2.446], [3.098, 4.166, 1.121], [8.563, 5.095, 6.701], [4.002, 0.44, 8.889], [6.747, 3.661, 10.262], [9.609, 10.062, 9.599], [2.649, 0.62, 5.976], [4.905, 5.872, 9.821], [2.578, 8.923, 10.203], [1.386, 10.134, 8.429]], "Y": [[10.18, 2.502, 1.375], [0.907, 9.707, 6.212], [7.546, 4.701, 2.628], [4.92, 6.618, 7.256], [3.025, 1.947, 0.125], [0.119, 6.422, 0.777], [8.895, 4.494, 8.936], [8.741, 8.114, 8.263], [6.609, 7.111, 0.438], [3.668, 9.8, 4.384], [4.22, 1.839, 7.075]]}}, "run_times": ["melt and quench on the learned potential PET-MAD-S 1.6 (with VASP's single points, to correct its pressure), 6 runs (100 atoms): 3,702 to 6,411 s each on 4 vCPUs (AMD EPYC, Intel Xeon).", "r²SCAN+rVV10 relaxation in VASP, 6 runs (100 atoms): 254 to 490 s each on 16 vCPUs (AMD EPYC, Intel Xeon).", "r²SCAN response to a field in VASP, 4 runs (100 atoms): 746 to 1,365 s each on 16 vCPUs (AMD EPYC, Intel Xeon).", "r²SCAN+rVV10 force constants in VASP, 4 runs (100 atoms): 545 to 1,267 s each on 16 vCPUs (AMD EPYC).", "r²SCAN+rVV10 elastic constants in VASP, 6 runs (100 atoms): 664 to 1,233 s each on 16 vCPUs (AMD EPYC, Intel Xeon).", "HSE06 levels in VASP, 4 runs (100 atoms): 132 to 318 s each on 16 vCPUs (AMD EPYC, Intel Xeon).", "r²SCAN optical spectrum in VASP, 4 runs (100 atoms): 378 to 874 s each on 16 vCPUs (AMD EPYC, Intel Xeon)."]}